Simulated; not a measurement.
{"formula": "Pt9CuIn2", "space_group": "P4/mmm", "property": "relaxed structure and formation energy", "method": {"name": "r²SCAN", "program": "our DFT code", "known_error": "On alloys and other crystals with few anions or none in our tests, it missed measured formation enthalpies by 0.05 eV per atom and volumes by 1.5% on average. Its competing phases and elements may have used any of our builds. Put on one zero, their energies agreed within 0.13 meV per atom in nine of ten, but about one magnetic run in fifty ended in another state."}, "notes": ["A learned potential took the relaxation's first steps, and DFT finished it. No distortion of lower symmetry was looked for, except any that an order of spins or orbitals brings, so the crystal may be unstable against one.", "The values with spin–orbit coupling rest on a further run, with no atom moved. All the others leave it out. In our tests on six compounds, our DFT code and VASP differed by 0.01 eV per atom on average in the coupling's effect on the formation energy.", "The hull is built from a list of measured and predicted phases of these elements, in the same method. Most of those were relaxed by a learned potential and then loosely by DFT, which in a few left the potential's cell as it was.", "In our tests the cohesive energies of 22 transition metals missed by 0.4 eV per atom on average, and a compound carries its elements' errors in proportion.", "The states at the Fermi level are averaged over about 0.1 eV.", "A label such as Pt1 counts that element's sites, in the structure's order.", "The formation energy is relative to fcc Pt, fcc Cu and tetragonal In.", "Our list of phases has no other structure of this formula, so none was compared."], "values": {"formation_energy_eV_per_atom": -0.313, "energy_above_hull_meV_per_atom": 23, "cohesive_energy_eV_per_atom": 5.3, "band_gap_eV": 0.0, "states_at_fermi_level_per_eV_per_atom": 0.96, "unenhanced_sommerfeld_coefficient_mJ_per_K2_per_mol_of_atoms": 2.25, "density_g_per_cm3": 18.17, "volume_Å3_per_atom": 15.61, "magnetic_order": "none", "formation_energy_with_spin_orbit_eV_per_atom": -0.286, "band_gap_with_spin_orbit_eV": 0.0, "states_at_fermi_level_with_spin_orbit_per_eV_per_atom": 1.0, "dimensions_of_bonding": 3, "is_polar": false, "nearest_neighbours_Å": {"Pt–Cu": 2.72, "Pt–Pt": 2.72, "Pt–In": 2.81}, "neighbours": {"Pt1": "8 Pt at 2.72 Å and 4 Cu at 2.81 Å [cuboctahedron]", "Pt2": "8 Pt (4 at 2.81 and 4 at 2.84 Å) and 4 In at 2.85 Å [cuboctahedron]", "Pt3": "4 In at 2.81 Å and 8 Pt (4 at 2.84 and 4 at 2.85 Å) [cuboctahedron]", "Pt4": "8 Pt (2 at 2.72, 4 at 2.81 and 2 at 2.85 Å), 2 Cu at 2.72 Å and 2 In at 2.84 Å [cuboctahedron]", "Cu": "12 Pt (8 at 2.72 and 4 at 2.81 Å) [cuboctahedron]", "In": "12 Pt (4 at 2.81, 4 at 2.84 and 4 at 2.85 Å) [cuboctahedron]"}, "shortest_distances_of_other_pairs_Å": {"Cu–In": 3.89, "Cu–Cu": 3.97, "In–In": 3.97}, "lowest_mixture_of_other_formulas": [{"formula": "Pt3In", "space_group": "Pm-3m", "share_of_atoms": 0.667, "formation_energy_eV_per_atom": -0.433, "structure_is_from": "the Materials Project"}, {"formula": "Pt3Cu", "space_group": "Cmmm", "share_of_atoms": 0.333, "formation_energy_eV_per_atom": -0.141, "structure_is_from": "Alexandria"}], "energy_above_that_mixture_meV_per_atom": 23}, "structure": {"cell": {"a": 3.971, "c": 11.874}, "sites": [["Pt", "1a", 0, 0, 0], ["Pt", "2e", 0, 0.5, 0.5], ["Pt", "2g", 0, 0, 0.329], ["Pt", "4i", 0, 0.5, 0.157], ["Cu", "1c", 0.5, 0.5, 0], ["In", "2h", 0.5, 0.5, 0.3278]], "relaxed_in": "r²SCAN", "before_relaxation": {"source": "a calculated one from the Alexandria database", "space_group": "P4/mmm", "cell": {"a": 4.02, "c": 11.933}, "sites": [["Pt", "1a", 0, 0, 0], ["Pt", "2e", 0, 0.5, 0.5], ["Pt", "2g", 0, 0, 0.3289], ["Pt", "4i", 0, 0.5, 0.1567], ["Cu", "1c", 0.5, 0.5, 0], ["In", "2h", 0.5, 0.5, 0.3275]]}}, "notes_on_the_results": {"notes": ["The relaxed crystal is itself among the listed phases, one from Alexandria.", "No lower state came from starting with parallel or opposed spins."]}, "run_times": {"relaxation_and_ground_state": ["The learned potential PET-MAD, first guess at the structure, which DFT may not use (12 atoms): 10 s on 4 vCPUs (AMD EPYC).", "Our DFT code, r²SCAN single point, 12 runs (12 atoms): from 10 s (50 k-points, spin-polarised) to 29 s (486 k-points) on 4 vCPUs (AMD EPYC), summing to 3.5 min.", "Our DFT code, r²SCAN single point (12 atoms, 243 k-points, spin-polarised, light settings): 17 s on 16 vCPUs (AMD EPYC).", "Our DFT code, r²SCAN relaxation (12 atoms, 196 k-points, 4 steps): 7 s on 16 vCPUs (AMD EPYC).", "Our DFT code, r²SCAN single point with band energies (12 atoms, 256 k-points, bands at 126 k-points): 13 s on 16 vCPUs (AMD EPYC).", "Our DFT code, r²SCAN single point with density of states (12 atoms, 150 k-points, 1,200-point k-mesh for the density of states): 13 s on 16 vCPUs (AMD EPYC).", "Our DFT code, r²SCAN+SOC single point with density of states (12 atoms, 150 k-points, 1,200-point k-mesh for the density of states): 40 s on 16 vCPUs (AMD EPYC).", "Together these used 39 vCPU-minutes."]}}